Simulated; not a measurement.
{"formula": "ScNiIrGa", "space_group": "I-4m2", "property": "Bader charges", "method": {"name": "r²SCAN, with Bader's analysis of the density", "program": "our DFT code", "known_error": "In our tests on over 100 crystals, our DFT code's and VASP's mean charges of an element differed by 0.01 e in the median, and by about 0.3 e at most, in perchlorates, where our DFT code's match a calculation with all the electrons."}, "notes": ["A Bader charge is not an oxidation state: in a salt it's usually smaller, and in an alloy it also counts how the atoms share the space.", "Our own script averages the atoms' charges, and gives any maximum of the density on a bond between two like atoms of a non-metal or metalloid to those atoms.", "Electrons between the atoms, as in an electride, count as an atom's unless the density has a maximum there.", "The values leave out spin–orbit coupling."], "structure": {"cell": {"a": 4.106, "c": 6.836}, "sites": [["Sc", "2a", 0, 0, 0], ["Ni", "2c", 0, 0.5, 0.25], ["Ir", "2d", 0, 0.5, 0.75], ["Ga", "2b", 0, 0, 0.5]], "relaxed_in": "r²SCAN", "starting_structure": "a calculated one from the Alexandria database"}, "values": {"mean_charges_e": {"Sc": 1.56, "Ni": -0.34, "Ir": -1.52, "Ga": 0.3}, "mean_basin_volumes_Å3": {"Sc": 9.3, "Ni": 13.6, "Ir": 21.8, "Ga": 13.0}}, "ground_state": {"method": "r²SCAN", "program": "our DFT code", "energy_above_hull_meV_per_atom": 64, "magnetic_order": "none"}, "run_times": {"this_property": ["Our DFT code, r²SCAN single point with Bader charges (4 atoms, 3,888 k-points): 31 s on 4 vCPUs (AMD EPYC)."]}}